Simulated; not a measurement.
{"formula": "Tm5Ni2In4", "space_group": "Pbam", "property": "orbital make-up of the electronic states", "method": {"name": "r²SCAN, with Löwdin's projections of the states", "program": "our DFT code", "known_error": "In our tests on 61 crystals, our DFT code and VASP agreed within 0.05 eV on a centre and 1 point on a share nine times in ten, but another choice of orbitals often changes a share by 10 to 60% of itself, and typically moves a centre by 0.1 eV, or by 0.3 for an early metal's d and 0.7 for a metal's p."}, "notes": ["Our DFT code projects the states on free atoms' orbitals, made orthogonal by Löwdin's method, and our own script averages over energy, so counts and shares are approximate.", "A shell's centre is the mean energy of the middle 80% of its filled states, over all its element's atoms, and its marks are the means around their 10% and 90% points. Its count includes its share of the bonds, so a formally empty shell has one too.", "Energies are from the Fermi level, and states are counted down to −12 eV, or −17 for Tm 5d, In 5s and In 5p. A shell may have gaps between its marks, so its centre is a mean and needn't be a level. Weight in a distant band can pull a mark far out, and the centre too.", "Densities of states are of both spins, and are converged to about 5%, except beside narrow peaks and in dips. Those at the Fermi level are averaged over about 0.1 eV, so beside a steep edge they take in its tail.", "The rest of the states lies in shells that aren't named, such as most elements' outer s, or in no orbital, as between the atoms. Most metals' empty p shells aren't projected on, so their neighbours' counts and shares take in part of that weight.", "The d shell of Tm is wide enough to take in part of the neighbours' states, so its weight in the filled states and at the Fermi level can be too high.", "These states are calculated without spin–orbit coupling, which would split In 5p.", "The remaining notes are on the crystal's structure and ground state.", "Tm is calculated as trivalent, with its 4f electrons held in the core, so their moment and levels are left out. Its PAW file is pslibrary's, regenerated with an added f projector that was set by agreement with VASP."], "structure": {"cell": {"a": 7.836, "b": 17.643, "c": 3.531}, "sites": [["Tm", "2a", 0, 0, 0], ["Tm", "4g", 0.1165, 0.4121, 0], ["Tm", "4g", 0.247, 0.2215, 0], ["Ni", "4h", 0.0277, 0.3044, 0.5], ["In", "4h", 0.0729, 0.8478, 0.5], ["In", "4h", 0.2061, 0.5693, 0.5]], "relaxed_in": "r²SCAN", "starting_structure": "a calculated one from the Materials Project"}, "values": {"filled_shells": {"Tm 5d": {"electrons_per_atom": 2.2, "centre_eV": -2.2, "lower_mark_eV": -5.5, "upper_mark_eV": -0.4}, "Ni 3d": {"electrons_per_atom": 8.9, "centre_eV": -2.0, "lower_mark_eV": -2.6, "upper_mark_eV": -1.3}, "In 5s": {"electrons_per_atom": 1.1, "centre_eV": -6.01, "lower_mark_eV": -7.8, "upper_mark_eV": -2.9}, "In 5p": {"electrons_per_atom": 2.3, "centre_eV": -2.41, "lower_mark_eV": -5.6, "upper_mark_eV": -0.6}}, "states_at_the_fermi_level_per_eV_per_atom": 0.55, "mean_states_per_eV_per_atom_in_ranges_from_the_fermi_level": {"−1.5 to 0 eV": 0.67, "−0.3 to 0 eV": 0.43, "0 to 0.3 eV": 0.54, "0 to 1.5 eV": 0.56}, "shares_at_the_fermi_level_percent": {"Tm 5d": 55, "In 5p": 23, "Ni 3d": 9, "In 5s": 2, "the rest": 10}, "states_at_the_fermi_level_per_eV_per_atom_of_its_element": {"Tm 5d": 0.67, "Ni 3d": 0.27, "In 5s": 0.031, "In 5p": 0.35}}, "ground_state": {"method": "r²SCAN", "program": "our DFT code", "energy_above_hull_meV_per_atom": 0, "magnetic_order_without_4f_moments": "none"}, "notes_on_the_results": {"notes": ["Within 1.5 eV of the Fermi level the density of states, per eV and atom and averaged over about 0.1 eV, is highest (1.11) at −1.35 eV. Within 1.5 eV of the Fermi level it is lowest (0.40) at −0.20 eV."]}, "run_times": {"this_property": ["Our DFT code, r²SCAN single point with density of states (22 atoms, 150 k-points, 684-point k-mesh for the density of states): 2.2 min on 16 vCPUs (AMD EPYC)."]}}